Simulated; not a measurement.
{"formula": "C14H22O4", "space_group": "P2_1", "property": "electric field gradients and quadrupole couplings", "method": {"name": "r²SCAN+rVV10", "program": "dft", "known_error": "In our tests on 74 crystals, 83 quadrupole couplings of various elements lay typically 10% from the measured ones, and within 25% four times in five, though small ones can be far off."}, "notes": ["The gradients are for atoms at rest. Vzz is the tensor's principal value of largest size. A coupling is the size of eQVzz/h, for the isotope's tabulated quadrupole moment Q (Stone, IAEA, INDC(NDS)-0833, 2021). A site's number counts its element's sites in the structure's order.", "Our tests had no ²H. Where water or a CH₃, NH₃ or NH₄ group turns, a measured coupling is an average, and can be far smaller.", "The remaining notes are on the crystal's structure and ground state.", "In a crystal of molecules, the gap in r²SCAN+rVV10 was typically 35 to 45% narrower than by G₀W₀ in our tests."], "caution": "Some of these results are doubtful; see the notes after them.", "values": {"sites": {"C1": {"Vzz_1e21_V_per_m2": 4.03, "asymmetry": 0.17}, "C2": {"Vzz_1e21_V_per_m2": 0.87, "asymmetry": 0.89}, "C3": {"Vzz_1e21_V_per_m2": -0.94, "asymmetry": 0.58}, "C4": {"Vzz_1e21_V_per_m2": -0.51, "asymmetry": 0.39}, "C5": {"Vzz_1e21_V_per_m2": 3.89, "asymmetry": 0.13}, "C6": {"Vzz_1e21_V_per_m2": -3.81, "asymmetry": 0.64}, "C7": {"Vzz_1e21_V_per_m2": 0.53, "asymmetry": 0.81}, "C8": {"Vzz_1e21_V_per_m2": 0.55, "asymmetry": 0.43}, "C9": {"Vzz_1e21_V_per_m2": -3.73, "asymmetry": 0.61}, "C10": {"Vzz_1e21_V_per_m2": 4.01, "asymmetry": 0.17}, "C11": {"Vzz_1e21_V_per_m2": -0.57, "asymmetry": 0.55}, "C12": {"Vzz_1e21_V_per_m2": 0.64, "asymmetry": 0.79}, "C13": {"Vzz_1e21_V_per_m2": 3.88, "asymmetry": 0.09}, "C14": {"Vzz_1e21_V_per_m2": -0.95, "asymmetry": 0.56}, "H1": {"Vzz_1e21_V_per_m2": 2.65, "asymmetry": 0.05, "isotope": "2H", "quadrupole_coupling_size_MHz": 0.183, "highest_NQR_line_MHz": 0.139}, "H2": {"Vzz_1e21_V_per_m2": 2.75, "asymmetry": 0.03, "isotope": "2H", "quadrupole_coupling_size_MHz": 0.19, "highest_NQR_line_MHz": 0.144}, "H3": {"Vzz_1e21_V_per_m2": 2.8, "asymmetry": 0.06, "isotope": "2H", "quadrupole_coupling_size_MHz": 0.193, "highest_NQR_line_MHz": 0.148}, "H4": {"Vzz_1e21_V_per_m2": 2.68, "asymmetry": 0.02, "isotope": "2H", "quadrupole_coupling_size_MHz": 0.186, "highest_NQR_line_MHz": 0.14}, "H5": {"Vzz_1e21_V_per_m2": 2.77, "asymmetry": 0.02, "isotope": "2H", "quadrupole_coupling_size_MHz": 0.191, "highest_NQR_line_MHz": 0.144}, "H6": {"Vzz_1e21_V_per_m2": 2.69, "asymmetry": 0.03, "isotope": "2H", "quadrupole_coupling_size_MHz": 0.186, "highest_NQR_line_MHz": 0.141}, "H7": {"Vzz_1e21_V_per_m2": 2.64, "asymmetry": 0.02, "isotope": "2H", "quadrupole_coupling_size_MHz": 0.183, "highest_NQR_line_MHz": 0.138}, "H8": {"Vzz_1e21_V_per_m2": 2.67, "asymmetry": 0.07, "isotope": "2H", "quadrupole_coupling_size_MHz": 0.185, "highest_NQR_line_MHz": 0.142}, "H9": {"Vzz_1e21_V_per_m2": 2.73, "asymmetry": 0.08, "isotope": "2H", "quadrupole_coupling_size_MHz": 0.189, "highest_NQR_line_MHz": 0.145}, "H10": {"Vzz_1e21_V_per_m2": 2.73, "asymmetry": 0.02, "isotope": "2H", "quadrupole_coupling_size_MHz": 0.189, "highest_NQR_line_MHz": 0.142}, "H11": {"Vzz_1e21_V_per_m2": 2.72, "asymmetry": 0.04, "isotope": "2H", "quadrupole_coupling_size_MHz": 0.188, "highest_NQR_line_MHz": 0.143}, "H12": {"Vzz_1e21_V_per_m2": 2.74, "asymmetry": 0.02, "isotope": "2H", "quadrupole_coupling_size_MHz": 0.189, "highest_NQR_line_MHz": 0.143}, "H13": {"Vzz_1e21_V_per_m2": 2.7, "asymmetry": 0.05, "isotope": "2H", "quadrupole_coupling_size_MHz": 0.186, "highest_NQR_line_MHz": 0.142}, "H14": {"Vzz_1e21_V_per_m2": 2.58, "asymmetry": 0.05, "isotope": "2H", "quadrupole_coupling_size_MHz": 0.179, "highest_NQR_line_MHz": 0.136}, "H15": {"Vzz_1e21_V_per_m2": 2.56, "asymmetry": 0.06, "isotope": "2H", "quadrupole_coupling_size_MHz": 0.177, "highest_NQR_line_MHz": 0.136}, "H16": {"Vzz_1e21_V_per_m2": 2.78, "asymmetry": 0.01, "isotope": "2H", "quadrupole_coupling_size_MHz": 0.192, "highest_NQR_line_MHz": 0.144}, "H17": {"Vzz_1e21_V_per_m2": 2.65, "asymmetry": 0.06, "isotope": "2H", "quadrupole_coupling_size_MHz": 0.183, "highest_NQR_line_MHz": 0.14}, "H18": {"Vzz_1e21_V_per_m2": 2.61, "asymmetry": 0.01, "isotope": "2H", "quadrupole_coupling_size_MHz": 0.18, "highest_NQR_line_MHz": 0.135}, "H19": {"Vzz_1e21_V_per_m2": 2.78, "asymmetry": 0.03, "isotope": "2H", "quadrupole_coupling_size_MHz": 0.192, "highest_NQR_line_MHz": 0.146}, "H20": {"Vzz_1e21_V_per_m2": 2.76, "asymmetry": 0.03, "isotope": "2H", "quadrupole_coupling_size_MHz": 0.191, "highest_NQR_line_MHz": 0.145}, "H21": {"Vzz_1e21_V_per_m2": 2.65, "asymmetry": 0.03, "isotope": "2H", "quadrupole_coupling_size_MHz": 0.183, "highest_NQR_line_MHz": 0.139}, "H22": {"Vzz_1e21_V_per_m2": 2.74, "asymmetry": 0.06, "isotope": "2H", "quadrupole_coupling_size_MHz": 0.189, "highest_NQR_line_MHz": 0.145}, "O1": {"Vzz_1e21_V_per_m2": -17.2, "asymmetry": 0.99, "isotope": "17O", "quadrupole_coupling_size_MHz": 10.7, "highest_NQR_line_MHz": 2.82}, "O2": {"Vzz_1e21_V_per_m2": -17.3, "asymmetry": 0.99, "isotope": "17O", "quadrupole_coupling_size_MHz": 10.7, "highest_NQR_line_MHz": 2.83}, "O3": {"Vzz_1e21_V_per_m2": 17.6, "asymmetry": 0.98, "isotope": "17O", "quadrupole_coupling_size_MHz": 10.9, "highest_NQR_line_MHz": 2.89}, "O4": {"Vzz_1e21_V_per_m2": 17.5, "asymmetry": 0.98, "isotope": "17O", "quadrupole_coupling_size_MHz": 10.8, "highest_NQR_line_MHz": 2.87}}}, "structure": {"cell": {"a": 6.487, "b": 9.324, "c": 10.296, "beta": 104.95}, "sites": [["C", "2a", 0.0693, 0, 0.0113], ["C", "2a", 0.1115, 0.0421, 0.1591], ["C", "2a", 0.0851, 0.4854, 0.7982], ["C", "2a", 0.1709, 0.7305, 0.7038], ["C", "2a", 0.1958, 0.0684, 0.7041], ["C", "2a", 0.2056, 0.3977, 0.9212], ["C", "2a", 0.253, 0.5941, 0.78], ["C", "2a", 0.2605, 0.9637, 0.6085], ["C", "2a", 0.3372, 0.2124, 0.5672], ["C", "2a", 0.3278, 0.6857, 0.2864], ["C", "2a", 0.3488, 0.8235, 0.6759], ["C", "2a", 0.3533, 0.5565, 0.3796], ["C", "2a", 0.3803, 0.6181, 0.9245], ["C", "2a", 0.4083, 0.057, 0.5473], ["H", "2a", -0.0121, 0.0865, 0.9456], ["H", "2a", 0.0374, 0.4165, 0.7102], ["H", "2a", 0.0445, 0.0437, 0.726], ["H", "2a", 0.0602, 0.7027, 0.6074], ["H", "2a", 0.1342, 0.1577, 0.1721], ["H", "2a", 0.0804, 0.7925, 0.7608], ["H", "2a", 0.118, 0.9395, 0.5272], ["H", "2a", 0.2123, 0.9685, -0.0186], ["H", "2a", 0.1716, 0.7367, 0.2673], ["H", "2a", 0.2554, -0.0114, 0.2174], ["H", "2a", 0.2623, 0.2924, 0.9], ["H", "2a", 0.258, 0.5714, 0.4521], ["H", "2a", 0.2722, 0.2753, 0.4766], ["H", "2a", 0.3197, 0.0741, 0.7995], ["H", "2a", 0.3005, 0.6975, 0.9741], ["H", "2a", 0.3019, 0.4572, 0.3246], ["H", "2a", 0.3598, 0.6577, 0.1902], ["H", "2a", 0.3563, 0.5374, 0.7276], ["H", "2a", 0.3856, 0.0309, 0.4415], ["H", "2a", 0.4288, 0.7639, 0.6113], ["H", "2a", 0.4689, 0.8465, 0.77], ["H", "2a", 0.456, 0.1533, 0.0659], ["O", "2a", 0.0668, 0.376, 1.0038], ["O", "2a", 0.1734, 0.203, 0.6353], ["O", "2a", 0.3883, 0.4806, 0.9879], ["O", "2a", 0.4823, 0.7874, 0.3575]], "relaxed_in": "r²SCAN+rVV10", "starting_structure": "a measured one from the Crystallography Open Database"}, "ground_state": {"method": "r²SCAN+rVV10", "program": "dft", "energy_above_hull_meV_per_atom": 163, "magnetic_order": "none"}, "notes_on_the_results": {"notes": ["By Löwdin's projections, O2's p orbital along the axis of Vzz holds 1.86 electrons, and the two across it 1.44 each on average; O3's p orbital along the axis of Vzz holds 1.25 electrons, and the two across it 1.75 each on average; O4's p orbital along the axis of Vzz holds 1.25 electrons, and the two across it 1.75 each on average. These counts move charge from anions to cations, so they compare only between sites with like neighbours, and to about 0.03 electron. In our tests such counts followed large changes of a gradient, but not always those of about 10%.", "Where the asymmetry is near 1, Vzz's sign and axis say little.", "The remaining notes are on the crystal's structure and ground state.", "Its volume ends 7% smaller than in the measured structure from which it began. The calculation leaves out thermal and zero-point expansion."]}, "run_times": {"this_property": ["r²SCAN+rVV10 single point with electric field gradients (80 atoms, 60 k-points): 52 s on 16 vCPUs (Intel Xeon).", "r²SCAN+rVV10 single point (80 atoms, 60 k-points): 29 s on 16 vCPUs (AMD EPYC).", "Together these used 22 vCPU-minutes."]}}